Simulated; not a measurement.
{"formula": "B2O3", "space_group": "Cmc2_1", "property": "point defect", "of": {"defect": "O vacancy", "site": ["O", "4a", 0, 0.2453, 0.9325]}, "method": {"name": "r²SCAN supercell at one k-point, searched from several starting structures in PBEsol, corrected for its size, and set against HSE06's band edges", "program": "VASP 6.6.1, with our DFT code for the band edges and the permittivity, and pydefect 0.10.1 for the correction", "known_error": "Seven anion vacancies' levels were 0.6 eV from measured ones on average; formation energies were 0.5 eV off for Schottky and Frenkel pairs, nearly all in halides, and a like calculation of neutral oxygen vacancies was 0.8 eV off."}, "notes": ["The remaining notes are on the crystal's structure and ground state.", "The measured crystal that matches it was made under high pressure, and may be only metastable at normal pressure.", "A real form can lie above another if it is made at high pressure or temperature. DFT can also misrank two forms, as r²SCAN puts rutile above anatase, and hcp Co above bcc.", "The gap in r²SCAN is typically 20 to 30% too narrow, by our tests."], "caution": "Some of these results are doubtful; see the notes after them.", "structure": {"cell": {"a": 7.809, "b": 4.617, "c": 4.132}, "sites": [["B", "8b", 0.1651, 0.1591, 0], ["O", "4a", 0, 0.2453, 0.9325], ["O", "8b", 0.2091, 0.1304, 0.3505]], "relaxed_in": "r²SCAN", "starting_structure": "a measured one from the Crystallography Open Database"}, "values": {"host_band_gap_eV": 10.64, "stable_charges": [2, 0, -1], "further_charges_may_be_stable": true, "transition_levels": [{"charges": "+2/0", "above_valence_band_eV": 3.66, "below_conduction_band_eV": 6.98}, {"charges": "0/-1", "above_valence_band_eV": 7.03, "below_conduction_band_eV": 3.61}], "formation_energy_with_fermi_level_at_valence_band_top_eV": {"+2": -5.18, "+1": -0.95, "0": 2.14, "-1": 9.17}, "formation_energy_with_fermi_level_in_mid_gap_eV": 2.14, "growth_for_these_energies": {"favours_the_defect": "most", "chemical_potentials_from_elements_at_0_K_eV": {"O": -4.09}, "in_equilibrium_with": ["solid B₆O from the Materials Project"]}, "opposite_growth": {"chemical_potentials_from_elements_at_0_K_eV": {"O": -1.1}, "in_equilibrium_with": ["O₂ gas at 1000 K and 1 bar"], "adds_to_formation_energy_eV": 2.99}, "unpaired_electrons": {"+2": 0, "0": 0, "-1": 1}, "capture_of_a_carrier": {"charge_before": -1, "captures": "hole", "zero_phonon_line_eV": 7.03, "relaxation_energy_eV": 2.42, "mean_phonon_energy_meV": 96, "huang_rhys_factor": 25.2, "classical_barrier_to_nonradiative_capture_eV": 2.2, "emission_peak_if_radiative_eV": 4.61, "emission_width_at_300_K_eV": 1.16}}, "ground_state": {"method": "r²SCAN", "program": "our DFT code", "energy_above_hull_meV_per_atom": 11, "magnetic_order": "none"}, "notes_on_the_results": {"notes": ["Charges from +2 to −4 were calculated, in a supercell of 120 atoms whose images lie 10.0 Å apart. There, at one mean-value k-point, away from Γ, VASP relaxed 21 defect structures with PBEsol, and then, with r²SCAN, the best at each charge that the defect held. A relaxation stops, often at its first step in the second functional, once it is predicted to gain under 4 meV more in the first or 8 meV in the second, and that gain is counted. One that runs out of steps may have up to 50 meV left. The size correction (after Kumagai and Oba) uses a static permittivity of 6.1 to 6.3 by axis. Of two sites it is on the one that is lowest at a charge of +2, by 0.88 eV in PBEsol. Its other charges were started only there, and on another site its levels may differ.", "Aligned by the mean electrostatic potential, HSE06's valence-band top lies 0.94 eV below r²SCAN's, and its conduction-band bottom 0.34 eV above r²SCAN's, whose gap is 9.35 eV with the supercell's settings. Unless it is said below, a deep level stays put while those edges move, so its depth changes by that edge's shift.", "The level (+2/0) takes more than one electron at once (negative U), and there the charge +1 lies 0.57 eV higher.", "At a charge of +2, its 2 nearest B (at first 1.38 Å away) move about 0.55 Å outwards. At a charge of 0, its 2 nearest B (at first 1.38 Å away) move about 0.25 Å inwards. At a charge of −1, with one unpaired electron and 75% of the atoms' spin on two B, its 2 nearest B (at first 1.38 Å away) move about 0.2 Å inwards. At a charge of −3, with one unpaired electron and 67% of the atoms' spin on one B, one B atom nearby moves 1.3 Å, into the empty site, and then has 3 B at 1.65 to 1.90 Å, while 2 other B atoms move 0.7 Å towards the site. At a charge of −4, one B atom nearby moves 1.5 Å, into the empty site, and then has 3 B at 1.53 to 1.81 Å, while 2 other B atoms move 0.8 to 0.9 Å towards the site.", "At a charge of −2 it or the atoms near it can rearrange, but the best such structure that was found misses being stable by 0.03 eV where it comes nearest: its 2 nearest B (at first 1.38 Å away) move by 0.2 to 0.6 Å inwards.", "At a charge of −1 the defect can capture a hole from the valence-band top, which frees 7.03 eV. The atoms then move, by 3.1 amu^½ Å in mass-weighted distance, and give 2.42 eV to phonons, so the emission peaks at 4.61 eV. Of that relaxation, 0.37 eV is the correction for the cell's size, mostly for the ions' polarisation beyond it. The motion and its forces are only those within the cell. By the forces that set off that motion, the phonons' mean energy is 96 meV, and so the Huang–Rhys factor is 25. That makes the band 1.13 eV wide at half its height in the cold, and 1.16 eV at 300 K. The two states' parabolas cross 2.2 eV up, which is the classical barrier to capture without light. Any error in HSE06's gap passes into these energies. Stiff modes rule the phonons' mean energy, so the Huang–Rhys factor is a lower bound. The hole is taken from its band's edge, though by this method it first traps itself in this crystal, by 1.02 eV, which would lower the zero-phonon line by as much. In our tests in GaN, this method's emission peaks were 0.15 to 0.9 eV too low.", "At a charge of −3 or −4 the defect has more electrons than its kind usually holds. The extra electrons may be trapped on the host's atoms beside it, and no run shows whether they would be lower if trapped far away.", "A charge more negative than −2 would be unusual for this defect, and isn't counted. Whether a charge more negative than −1 is stable isn't known, since that turns on an energy that this method can't give.", "These numbers aren't settled, and are only for information. With the Fermi level at the valence-band top, the formation energy came out at 16.56 eV at a charge of −2, 23.90 eV at −3 and 31.90 eV at −4. Counted from the valence-band top, the runs put the level (−1/−3) at 7.37 eV and the level (−3/−4) at 8.00 eV.", "O₂ is taken as no richer than at 1000 K and 1 bar, and all else is at 0 K. With the Fermi level less than 2.59 eV above the valence-band top, or less than 1.47 eV below the conduction-band bottom, its energy is below zero, so it would form until it had pushed the Fermi level back.", "At a charge of −3 and −4 it has in effect become B on O's site beside a vacancy of B. No barrier to that change was calculated, so a plain vacancy may persist, with other levels. Only the nearest neighbours are listed, so longer bonds may be left out. HSE06 often makes so wide a gap too narrow, by a few tenths of an eV or, in the widest, by over 2 eV, so levels may lie further from one edge or both than is given, and one just inside the true gap may be missed. The edges' error also passes into the formation energies of charged states, and of those with a shallow or localised carrier.", "The remaining notes are on the crystal's structure and ground state.", "The crystal lies 11 meV per atom above another structure of this formula, a measured one (COD 1510796) in space group P3_121."]}, "run_times": {"this_property": ["Our DFT code, r²SCAN single point (10 atoms, 120 k-points): 6 s on 4 vCPUs (AMD EPYC).", "Our DFT code, HSE06 single point with band energies (10 atoms, 64 k-points, bands at 4 k-points): 16 s on 16 vCPUs (AMD EPYC).", "Our DFT code, r²SCAN single point with band energies (10 atoms, 7×7×7 k-mesh, bands at 4 k-points): 8 s on 4 vCPUs (AMD EPYC).", "Our DFT code, r²SCAN DFPT Γ-point phonons, permittivity and Born charges with their ground state (10 atoms, 120 k-points, further k-points of its own for the field's response): 11 s on 16 vCPUs (AMD EPYC).", "pydefect, finite-size charge corrections, 25 runs: 2 to 3 s each on 4 vCPUs, summing to 64 s.", "Its runs, timed or not, include those on the perfect crystal, and any on an element, but not those behind its hull of competing phases."]}}